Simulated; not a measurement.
{"formula": "YScIr2Ga4", "space_group": "Amm2", "property": "Bader charges", "method": {"name": "r²SCAN, with Bader's analysis of the density", "program": "our DFT code", "known_error": "In our tests on over 100 crystals, our DFT code's and VASP's mean charges of an element differed by 0.01 e in the median, and by about 0.3 e at most, in perchlorates, where our DFT code's match a calculation with all the electrons."}, "notes": ["Sites are numbered by element in the order of the structure's list, and are given only where an element's atoms differ by 0.05 e or more.", "A Bader charge is not an oxidation state: in a salt it's usually smaller, and in an alloy it also counts how the atoms share the space.", "Our own script averages the atoms' charges, and gives any maximum of the density on a bond between two like atoms of a non-metal or metalloid to those atoms.", "Electrons between the atoms, as in an electride, count as an atom's unless the density has a maximum there.", "The values leave out spin–orbit coupling."], "values": {"mean_charges_e": {"Y": 1.73, "Sc": 1.63, "Ir": -1.73, "Ga": 0.02}, "charges_of_unlike_sites_e": {"Ir1": -1.69, "Ir2": -1.76}, "mean_basin_volumes_Å3": {"Y": 14.5, "Sc": 11.6, "Ir": 24.4, "Ga": 16.2}}, "structure": {"cell": {"a": 6.648, "b": 4.251, "c": 9.887}, "sites": [["Y", "2a", 0, 0, 0], ["Sc", "2b", 0.5, 0, 0.1645], ["Ir", "2a", 0, 0, 0.2861], ["Ir", "2b", 0.5, 0, 0.8783], ["Ga", "4c", 0.2024, 0, 0.7148], ["Ga", "4c", 0.3069, 0, 0.4451]], "relaxed_in": "r²SCAN", "starting_structure": "a calculated one from the Open Quantum Materials Database"}, "ground_state": {"method": "r²SCAN", "program": "our DFT code", "energy_above_hull_meV_per_atom": 50, "magnetic_order": "none"}, "run_times": {"this_property": ["Our DFT code, r²SCAN single point with Bader charges (8 atoms, 600 k-points): 59 s on 4 vCPUs (AMD EPYC)."]}}